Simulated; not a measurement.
{"formula": "Cs2AgFe3F12", "space_group": "P-1", "property": "magnetic ordering temperature, exchange couplings and magnons", "method": {"name": "r²SCAN+U (U = 2.5 eV on Fe) fit to collinear orders' energies, with a classical Monte Carlo", "program": "The DFT code and UppASD 6.0.2", "known_error": "On oxides and fluorides with a U it was mostly too low, and came within a quarter of the measured ordering temperature for 7 of 9 in our first test but only 1 of 11 in a second, where it gave 0.1 to 2 times the measured one, and it was far too high for a ferromagnetic iodide."}, "notes": ["These values belong to the calculated collinear order, which may well not be the real one, and another order would have others.", "The couplings are from the energies of collinear orders, with the relaxed crystal held. 13 runs were made, in cells of up to 72 atoms. The k-meshes have 12 to 18 points.", "The model leaves out anisotropy, which can hold a collinear order against a small gain.", "The Curie–Weiss temperature is much rougher than an ordering temperature, and can have the wrong sign where couplings compete.", "A coupling's neighbours are the number of such pairs that an atom of its first site has, on average.", "With the same couplings, quantum spins S would have mean-field and Curie–Weiss temperatures (S + 1)/S times as large as these classical ones.", "With a U the couplings and magnons may still be too strong. Classical spins order too low, which can hide that in the temperature.", "An element's sites are numbered as they come in the structure.", "The remaining notes are on the crystal's structure and ground state.", "In our tests on five chlorides and bromides, the gap in r²SCAN with a U was up to 1.5 eV too narrow. We have tested no fluoride, whose gap may be several eV too narrow.", "r²SCAN+U can choose the wrong magnetic order, or give one to a crystal that really has none."], "caution": "Some of these results are doubtful; see the notes after them.", "values": {"curie_temperature_K": null, "mean_field_temperature_K": null, "curie_weiss_temperature_K": -305, "model_keeps_the_order": false, "magnon_bandwidth_meV": null, "mean_spins_with_what_they_induce_μB": {"Fe1": 5.0, "Fe2": 5.0, "Fe3": 5.0}, "chief_couplings": [{"pair": "Fe2–Fe3", "distance_Å": 3.73, "neighbours": 2, "spins": "opposed", "J_meV": -20.3}, {"pair": "Fe1–Fe2", "distance_Å": 3.74, "neighbours": 2, "spins": "parallel", "J_meV": -18.0}, {"pair": "Fe1–Fe2", "distance_Å": 6.48, "neighbours": 2, "spins": "parallel", "J_meV": -0.6}, {"pair": "Fe1–Fe3", "distance_Å": 3.75, "neighbours": 2, "spins": "opposed", "J_meV": -20.0}, {"pair": "Fe1–Fe3", "distance_Å": 6.46, "neighbours": 2, "spins": "opposed", "J_meV": -0.35}]}, "structure": {"cell": {"a": 7.347, "b": 7.465, "c": 7.482, "alpha": 60.21, "beta": 61.28, "gamma": 89.79}, "sites": [["Cs", "2i", 0.1437, 0.3653, 0.2601], ["Ag", "1a", 0, 0, 0], ["Fe", "1d", 0.5, 0, 0], ["Fe", "1f", 0.5, 0, 0.5], ["Fe", "1h", 0.5, 0.5, 0.5], ["F", "2i", 0.1955, 0.3827, 0.6661], ["F", "2i", 0.1954, 0.9059, 0.2131], ["F", "2i", 0.1974, 0.9586, 0.6521], ["F", "2i", 0.4453, 0.6948, 0.6109], ["F", "2i", 0.4666, 0.8987, 0.8156], ["F", "2i", 0.4862, 0.291, 0.8024]], "relaxed_in": "r²SCAN+U (U = 2.5 eV on Fe)", "starting_structure": "a guess, made by putting other elements into another crystal's structure, and relaxing or resizing it with learned potentials"}, "ground_state": {"method": "r²SCAN+U", "program": "dft", "energy_above_hull_meV_per_atom": 0, "magnetic_order": "ferrimagnetic", "kind_of_order_is_decided_in_this_method": false}, "notes_on_the_results": {"notes": ["They are fitted to E = −Σ J e·e over pairs of unit vectors, so a positive J favours parallel spins. There are 7 couplings, out to 6.5 Å, which take in those of longer bonds. Of the couplings, 2 are too small to tell from none, and taken as none. The fit has no separate term for one bond within that reach, at 6.49 Å, so its coupling is either missing or taken in by others. The fit misses the energies by 0.27 meV per spin, where those energies span 54 meV per spin.", "All of one atom's couplings add up to: Fe1 +3.45, Fe2 +3.33, Fe3 +81.1 meV. In such a sum each counts as positive where it favours this order. In the model, parallel spins lie 54 meV per spin above this order, with the structure held.", "Cooled in UppASD, the model ends in a spiral or canted state, 5.1 meV per spin below this order. That gain is 25.9% of the cooled state's energy. In that state the Fe2–Fe3 pairs at 3.73 Å that are opposed in this order have a mean cosine of −0.54, and the Fe1–Fe2 pairs at 3.74 Å that are parallel in this order have a mean cosine of −0.40.", "In a classical Monte Carlo (UppASD) the cooled state orders at 13 K, against 161 K in mean field. Since that state isn't the collinear order that was calculated, neither of its temperatures is given as a value. In one direction its order has next to no stiffness, since its layers or chains are hardly coupled or since couplings cancel, and a lone layer or chain of such spins never quite orders. So the Monte Carlo's figure is only an estimate: the temperature at which the order spreads across the finite sample that was simulated, or across one of its layers. Whether and where the real crystal orders would depend on its anisotropy and on quantum fluctuations, which are left out. In a ferrimagnet the Curie–Weiss temperature describes only the susceptibility far above the transition, and says little about the transition itself.", "The remaining notes are on the crystal's structure and ground state.", "The crystal's relaxation began in space group R-3m with 18 atoms in the primitive cell, and didn't keep that symmetry.", "The magnetic order is undecided, since the lowest states are too close to rank with confidence.", "The gap depends on the order: in r²SCAN+U and on the same k-points, another state, with opposed spins and no net moment, has a gap that is 0.09 eV wider."]}, "run_times": {"this_property": ["r²SCAN+U single point, 13 runs (spin-polarised): from 9 s (36 atoms, 18 k-points) to 93 s (72 atoms, 12 k-points) on 16 vCPUs, summing to 9.2 min.", "UppASD, classical Heisenberg Monte Carlo temperature scan with the model's ground state (6 spins and 20 couplings per cell, supercells of some thousands of spins): 3.6 min on 16 vCPUs (AMD EPYC).", "Together these used 3.4 vCPU-hours."]}}